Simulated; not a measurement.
{"material": "amorphous SiO₂/largely crystalline HfO₂ with an oxide layer of 50% Sm and 50% Ti", "family": "dipole layers between amorphous silica and largely crystalline hafnia", "design": {"dopant": "Ti", "codopant": "Sm", "share": 50}, "added_cations_1e14_per_cm2": {"Sm": 3.63, "Ti": 3.63}, "method": "Learned potentials made this structure. NEP89 quenched the two films, and PET-MAD relaxed them, and then, with every mass set to 25 u, melted the middle of the stack at 5000 K, held it at 3200 K for 4.5 ps, cooled it to 1400 K in 9 ps and then to 100 K, and relaxed it. r²SCAN in our DFT code at 500 eV (PAW, Γ point, dipole correction) then relaxed it for up to 12 steps, towards 0.12 eV/Å. Atoms tagged 0 stayed where the potentials put them, and those tagged 2 moved as one body. The undoped stacks' and crystalline oxides' values were calculated beforehand in our DFT code, with the same PAW files. A threshold shift is the vacuum step of a blank, which is the same stack with a layer of HfO₂, less this stack's. The learned potential is poor for open 4f shells, so it melted Y in place of Sm, and only the DFT relaxation tells the two apart. There Sm is trivalent, with its 4f electrons held in the core, so their levels are left out of the gap.", "check_against_measurements": "This method missed its check: for six elements, differences between mean shifts were 0.32 V off, where 0.25 was allowed and predicting no change gives 0.44. That supports a large change's direction, and not its size. The other quantities are unchecked. No measured shift was compared for Sm. Measured with Ti alone, in other stacks: about +0.25 V for 1 nm of its oxide (Maeng et al., Applied Physics Letters 96, 082905, 2010).", "limits": "There is no silicon channel, gate metal or fixed charge, and the layer was put at the interface by hand. The potentials have no explicit long-range electrostatics. PET-MAD's energies favour large dipoles more than r²SCAN's do, so it probably exaggerates differences between layers. The slab's free faces can set its gap. The melt's height is fixed by an assumed volume for each oxide, which the added thickness mostly repeats.", "note": "This is one small glass. Its step scatters from glass to glass by 0.6 to 1.2 V, depending on the layer, so only the mean of many is a prediction. A state's shares are as our DFT code divides it among the atoms, and another division would give other shares.", "caution": "Some of these results are doubtful; see the notes after them.", "zero_of_the_shifts": "The blank only adds HfO₂ to HfO₂, which should shift nothing, yet its vacuum step lies 0.26 ± 0.05 V from that of the stack with no layer, for an unknown cause. So the zero of these shifts is unsure by about that much, and those from the blank were mostly more negative than the measured ones. This layer's mean shift is negative from the blank and positive from the stack with no layer, so the calculation doesn't show which way it moves a threshold.", "threshold_shift_of_all_cells_V": {"mean": -0.202, "standard_error": 0.065, "cells": 126, "mean_from_the_stack_with_no_layer": 0.062}, "r2SCAN": {"vacuum_step_hafnia_less_silica_eV": -1.351, "slab_gap_eV": 3.588, "highest_filled_state_shares": {"O": 0.95, "Si": 0.0, "Hf": 0.05, "Sm": 0.0, "Ti": 0.0}, "lowest_empty_state_shares": {"O": 0.2, "Si": 0.02, "Hf": 0.0, "Sm": 0.0, "Ti": 0.78}, "threshold_shift_V": -0.037, "largest_force_left_eV_per_angstrom": 0.098, "dopants": {"Sm": {"effective_coordination_number": 5.68, "oxygen_bond_angstrom": 2.342, "share_of_its_oxygens_on_Si": 0.32, "share_of_its_oxygens_on_Hf": 0.77}, "Ti": {"effective_coordination_number": 4.54, "oxygen_bond_angstrom": 1.872, "share_of_its_oxygens_on_Si": 0.42, "share_of_its_oxygens_on_Hf": 0.53}}, "Si_O_Si_bridges": 39, "oxygens_on_one_Si": 18, "O_O_bonds": 0}, "structure_from_the_learned_potentials": {"cell_angstrom": [10.5, 10.5, 29.0], "elements": "O O O Si O O Si Si O O O O O O Si O O Si Si O O O Si O O Si Si Si Si O O O Si Si O O O O O O O O O Si O Si O O O O O O Si Si Si O Si O Si O Si O O Si O Si Si O O O O O O O Hf O O O Hf O O O Hf O O O O Hf Hf Hf O Hf Hf Hf O Hf Hf O Hf O Hf Hf O O O Hf Hf O O O O O Hf O O O Hf O O O Hf Hf O Hf O Hf Hf O O O O O O O O O Hf O O O O O O O Sm O O O O O O Ti O O O Sm O O O Ti Sm O Ti O Ti Sm", "tags": "0010101110110011100001100000111101010111100011001100110001111111000011002121222112111212221121211121112122122111121222122221211111122211222212121111111111111111111111", "positions_angstrom": [[1.993, 1.491, 8.848], [4.124, 2.274, 7.451], [7.215, 3.254, 11.453], [9.264, 4.665, 5.927], [8.822, 9.069, 10.202], [5.684, 2.677, 5.42], [4.385, 9.695, 9.566], [4.03, 3.44, 13.266], [8.062, 0.975, 10.248], [8.797, 4.752, 7.481], [9.628, 2.29, 12.042], [1.125, 5.652, 9.403], [2.145, 7.383, 7.911], [10.11, 0.345, 8.603], [7.07, 4.785, 10.926], [9.949, 7.423, 12.137], [3.219, 3.617, 9.76], [0.971, 0.713, 7.84], [4.201, 2.12, 5.845], [4.209, 0.537, 5.483], [8.827, 8.846, 5.936], [2.109, 9.01, 13.18], [8.663, 10.383, 9.218], [0.707, 1.694, 6.558], [6.186, 9.282, 5.916], [2.077, 8.446, 6.678], [9.853, 7.606, 6.246], [4.667, 9.713, 6.304], [5.413, 9.152, 13.89], [0.404, 9.986, 11.602], [8.759, 1.527, 16.039], [6.836, 4.733, 9.3], [0.854, 7.152, 8.876], [5.838, 4.766, 15.101], [7.365, 2.613, 7.55], [4.798, 2.397, 12.306], [4.688, 10.034, 7.892], [2.932, 9.416, 10.43], [0.53, 4.829, 11.636], [0.75, 8.131, 10.086], [4.667, 0.048, 13.375], [10.065, 7.369, 7.872], [2.804, 2.816, 5.272], [7.881, 3.848, 8.468], [2.65, 0.87, 12.041], [8.519, 2.397, 10.898], [1.689, 9.894, 7.283], [1.978, 3.761, 7.549], [2.66, 3.908, 12.535], [8.441, 5.524, 11.397], [3.549, 8.567, 6.003], [7.71, 10.076, 7.94], [4.309, 0.908, 12.005], [9.827, 5.789, 12.137], [2.926, 2.761, 8.418], [8.186, 3.61, 5.253], [1.425, 3.113, 6.164], [4.913, 0.42, 10.562], [0.08, 5.833, 15.06], [10.001, 7.358, 15.001], [10.113, 8.662, 11.075], [4.656, 4.929, 16.262], [6.844, 6.045, 15.01], [2.036, 9.854, 11.781], [9.304, 6.249, 5.51], [7.235, 2.443, 5.928], [7.643, 9.903, 6.329], [7.726, 0.898, 5.637], [8.947, 3.257, 9.566], [3.646, 2.572, 17.408], [0.268, 4.088, 5.593], [0.856, 7.983, 5.695], [8.272, 5.001, 23.694], [9.414, 8.43, 20.104], [1.728, 3.248, 23.318], [6.796, 6.586, 17.641], [8.27, 1.501, 23.69], [0.257, 10.249, 21.933], [9.643, 8.498, 22.219], [6.278, 0.83, 15.926], [6.991, 9.473, 13.741], [0.255, 3.25, 21.931], [2.964, 6.987, 19.598], [9.295, 6.964, 18.014], [1.037, 2.882, 15.446], [2.98, 10.256, 21.735], [4.197, 8.546, 20.173], [1.729, 10.249, 23.32], [1.729, 6.747, 23.314], [6.98, 6.748, 23.322], [1.786, 8.796, 19.437], [2.955, 2.889, 19.284], [4.395, 8.501, 22.216], [8.445, 10.304, 19.498], [3.023, 8.501, 23.686], [5.614, 8.546, 17.533], [8.034, 10.274, 15.215], [1.891, 0.171, 15.831], [6.976, 3.248, 23.319], [9.494, 3.221, 18.042], [7.946, 6.915, 19.615], [1.042, 9.127, 14.949], [0.58, 1.5, 23.746], [9.909, 10.029, 18.08], [3.023, 4.998, 23.684], [9.643, 1.499, 22.219], [3.185, 10.283, 19.586], [5.832, 8.502, 23.747], [5.505, 3.248, 21.928], [4.212, 1.522, 20.088], [9.348, 1.444, 20.186], [1.805, 1.266, 19.021], [5.432, 5.172, 18.302], [2.982, 6.75, 21.73], [6.679, 5.333, 19.864], [5.507, 6.75, 21.932], [4.39, 1.498, 22.219], [0.582, 5.002, 23.744], [1.078, 8.266, 16.814], [8.231, 10.249, 21.735], [6.978, 10.249, 23.318], [9.641, 4.999, 22.219], [8.273, 8.499, 23.692], [8.212, 6.864, 16.161], [0.582, 8.496, 23.745], [10.363, 5.024, 18.228], [2.633, 3.903, 16.122], [9.348, 5.121, 19.975], [6.934, 8.72, 19.139], [4.312, 7.052, 18.06], [5.876, 5.731, 11.403], [8.23, 6.749, 21.736], [0.257, 6.748, 21.925], [5.831, 4.999, 23.743], [1.202, 6.436, 18.894], [3.838, 4.927, 19.678], [4.394, 4.999, 22.214], [5.829, 1.498, 23.745], [2.976, 3.244, 21.731], [3.022, 1.5, 23.694], [6.733, 3.465, 15.416], [8.227, 3.252, 21.734], [1.614, 3.945, 17.972], [5.509, 10.25, 21.926], [4.004, 0.725, 15.92], [9.64, 5.224, 16.252], [4.946, 7.976, 12.893], [4.94, 8.987, 15.462], [9.932, 5.158, 13.693], [3.598, 2.7, 14.676], [7.568, 8.764, 16.428], [2.206, 4.904, 10.663], [9.887, 10.049, 14.61], [6.412, 3.479, 17.996], [5.012, 4.642, 13.699], [0.674, 3.088, 13.222], [5.164, 8.307, 9.909], [1.636, 5.559, 15.294], [3.184, 6.344, 11.077], [7.172, 2.192, 16.732], [0.248, 1.563, 17.182], [7.4, 1.146, 18.44], [4.788, 7.143, 11.295], [4.315, 10.043, 17.893], [0.299, 8.345, 18.383], [7.959, 3.163, 19.582]]}, "structure_after_r2SCAN": {"cell_angstrom": [10.5, 10.5, 29.0], "elements": "O O O Si O O Si Si O O O O O O Si O O Si Si O O O Si O O Si Si Si Si O O O Si Si O O O O O O O O O Si O Si O O O O O O Si Si Si O Si O Si O Si O O Si O Si Si O O O O O O O Hf O O O Hf O O O Hf O O O O Hf Hf Hf O Hf Hf Hf O Hf Hf O Hf O Hf Hf O O O Hf Hf O O O O O Hf O O O Hf O O O Hf Hf O Hf O Hf Hf O O O O O O O O O Hf O O O O O O O Sm O O O O O O Ti O O O Sm O O O Ti Sm O Ti O Ti Sm", "tags": "0010101110110011100001100000111101010111100011001100110001111111000011002121222112111212221121211121112122122111121222122221211111122211222212121111111111111111111111", "positions_angstrom": [[1.993, 1.491, 8.848], [4.124, 2.274, 7.451], [7.17, 3.348, 11.415], [9.264, 4.665, 5.927], [8.829, 9.108, 10.18], [5.684, 2.677, 5.42], [4.402, 9.822, 9.544], [4.065, 3.756, 13.124], [8.006, 1.009, 10.219], [8.797, 4.752, 7.481], [9.501, 2.29, 12.075], [1.069, 5.656, 9.38], [2.145, 7.383, 7.911], [10.11, 0.345, 8.603], [7.075, 4.876, 10.858], [10.018, 7.467, 12.011], [3.228, 3.64, 9.745], [0.971, 0.713, 7.84], [4.201, 2.12, 5.845], [4.209, 0.537, 5.483], [8.827, 8.846, 5.936], [2.158, 9.241, 13.095], [8.65, 10.42, 9.209], [0.707, 1.694, 6.558], [6.186, 9.282, 5.916], [2.077, 8.446, 6.678], [9.853, 7.606, 6.246], [4.667, 9.713, 6.304], [5.427, 9.423, 13.732], [0.413, 10.09, 11.498], [8.787, 1.968, 15.777], [6.823, 4.761, 9.244], [0.854, 7.152, 8.876], [5.859, 5.187, 14.875], [7.365, 2.613, 7.55], [4.769, 2.644, 12.194], [4.688, 10.034, 7.892], [2.946, 9.566, 10.372], [0.513, 4.817, 11.55], [0.807, 8.225, 10.01], [4.627, 0.287, 13.216], [10.065, 7.369, 7.872], [2.804, 2.816, 5.272], [7.881, 3.848, 8.468], [2.594, 1.102, 11.912], [8.448, 2.43, 10.892], [1.689, 9.894, 7.283], [1.978, 3.761, 7.549], [2.678, 4.159, 12.409], [8.462, 5.589, 11.3], [3.549, 8.567, 6.003], [7.71, 10.076, 7.94], [4.266, 1.164, 11.868], [9.853, 5.841, 12.03], [2.926, 2.761, 8.418], [8.186, 3.61, 5.253], [1.425, 3.113, 6.164], [4.87, 0.638, 10.444], [0.095, 6.161, 14.88], [10.029, 7.695, 14.753], [10.158, 8.733, 10.995], [4.682, 5.393, 16.032], [6.887, 6.449, 14.808], [2.043, 10.039, 11.684], [9.304, 6.249, 5.51], [7.235, 2.443, 5.928], [7.643, 9.903, 6.329], [7.726, 0.898, 5.637], [8.936, 3.27, 9.571], [3.695, 3.058, 17.273], [0.268, 4.088, 5.593], [0.856, 7.983, 5.695], [8.312, 5.505, 23.511], [9.461, 8.908, 19.929], [1.768, 3.752, 23.135], [6.819, 7.061, 17.425], [8.31, 2.006, 23.507], [0.297, 10.753, 21.75], [9.683, 9.002, 22.036], [6.33, 1.231, 15.679], [6.985, 9.79, 13.53], [0.295, 3.754, 21.748], [3.016, 7.48, 19.419], [9.309, 7.421, 17.829], [1.111, 3.287, 15.372], [3.02, 10.76, 21.552], [4.252, 9.028, 19.997], [1.769, 10.753, 23.137], [1.769, 7.252, 23.131], [7.02, 7.253, 23.139], [1.866, 9.298, 19.194], [3.011, 3.385, 19.132], [4.435, 9.005, 22.034], [8.48, 10.764, 19.307], [3.063, 9.005, 23.503], [5.679, 8.988, 17.339], [8.049, 10.707, 14.934], [1.844, 0.523, 15.609], [7.016, 3.752, 23.136], [9.539, 3.738, 17.872], [7.986, 7.384, 19.44], [1.009, 9.444, 14.782], [0.62, 2.004, 23.563], [9.918, 10.432, 17.896], [3.063, 5.502, 23.502], [9.683, 2.003, 22.036], [3.269, 10.772, 19.414], [5.872, 9.007, 23.564], [5.545, 3.752, 21.746], [4.289, 2.019, 19.909], [9.408, 1.896, 19.978], [1.878, 1.746, 18.899], [5.454, 5.652, 18.077], [3.022, 7.255, 21.548], [6.691, 5.822, 19.646], [5.548, 7.255, 21.749], [4.43, 2.002, 22.036], [0.622, 5.506, 23.561], [1.063, 8.636, 16.642], [8.271, 10.754, 21.552], [7.018, 10.753, 23.136], [9.681, 5.504, 22.036], [8.313, 9.003, 23.509], [8.249, 7.308, 15.956], [0.622, 9.0, 23.562], [10.406, 5.519, 18.068], [2.674, 4.362, 15.986], [9.385, 5.635, 19.808], [6.993, 9.183, 18.951], [4.339, 7.527, 17.864], [5.923, 5.893, 11.291], [8.27, 7.253, 21.553], [0.297, 7.253, 21.742], [5.871, 5.503, 23.56], [1.216, 6.939, 18.798], [3.894, 5.427, 19.507], [4.434, 5.503, 22.032], [5.869, 2.003, 23.562], [3.016, 3.749, 21.549], [3.062, 2.005, 23.512], [6.722, 3.854, 15.132], [8.267, 3.757, 21.552], [1.68, 4.47, 17.84], [5.549, 10.754, 21.743], [3.997, 1.106, 15.729], [9.65, 5.66, 16.111], [4.948, 8.17, 12.839], [5.004, 9.319, 15.319], [9.956, 5.341, 13.609], [3.62, 3.1, 14.548], [7.655, 9.221, 16.198], [2.241, 4.978, 10.61], [9.899, 10.406, 14.351], [6.425, 3.972, 17.696], [5.006, 5.01, 13.488], [0.739, 3.053, 13.134], [5.213, 8.474, 9.949], [1.66, 5.978, 15.158], [3.199, 6.464, 10.947], [7.2, 2.62, 16.468], [0.264, 1.99, 17.106], [7.454, 1.59, 18.191], [4.795, 7.273, 11.265], [4.388, 10.492, 17.729], [0.336, 8.777, 18.235], [7.923, 3.634, 19.376]]}, "notes_on_the_results": {"known_limit": "Where our DFT code holds a lanthanide's 4f shell in the core, it uses pslibrary's PAW files with an added f projector. That projector was set by agreement with VASP, so a repeat in VASP isn't wholly independent. "}, "run_times": ["melt and quench of 2 cells with the learned potential PET-MAD, 64 runs (166 atoms): 2,433 to 7,972 s each on 4 vCPUs (AMD EPYC, Intel Xeon).", "r²SCAN relaxation in our DFT code, 128 runs (166 atoms): 126 to 1,040 s each on 16 vCPUs (AMD EPYC, Intel Xeon).", "HSE06 single point in our DFT code, 4 runs (166 atoms): 474 to 921 s each on 16 vCPUs (AMD EPYC)."]}